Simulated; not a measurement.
{"formula": "SnCl4·3H2O", "space_group": "P2_1/c", "property": "refractive index and optical absorption", "method": {"name": "r²SCAN+rVV10 by independent particles, moved to HSE06's gap, without excitons, local fields, phonons or spin–orbit coupling", "program": "dft", "known_error": "In our tests on three crystals of molecules or rare-gas atoms the refractive index was 6 to 9% too high, partly because their relaxed cells are denser than the measured ones."}, "notes": ["The onsets rest on HSE06's gap, which is too narrow in such crystals, and leave out excitons, which lower a real edge and so take back much of that error, or reverse it. In our two tests, that gap lay 0.3 and 0.4 eV above the measured edge of absorption.", "The remaining notes are on the crystal's structure and ground state.", "In a crystal of molecules, the gap in r²SCAN+rVV10 was typically 35 to 45% narrower than by G₀W₀ in our tests."], "values": {"refractive_index_at_long_wavelengths": 1.69, "electronic_permittivity": 2.86, "refractive_index_at_589_nm": 1.72, "refractive_index_at_589_nm_by_polarisation": {"at 21° from c": 1.69, "along b": 1.71, "at 21° from a": 1.74}, "birefringence_at_long_wavelengths": 0.043, "birefringence_at_589_nm": 0.044, "abbe_number": 39, "onset_of_direct_absorption_at_1_per_μm_eV": 4.9, "onset_above_band_gap_eV": 0.04, "onset_of_direct_absorption_at_10_per_μm_eV": 5.19, "direct_absorption_at_589_nm_per_μm": 0, "efficiency_of_an_ideal_solar_cell_0.5_μm_thick_by_direct_absorption_percent": 0.0}, "structure": {"cell": {"a": 6.247, "b": 10.924, "c": 11.774, "beta": 90.25}, "sites": [["Sn", "4e", 0.123, 0.2433, 0.3397], ["O", "4e", 0.0273, 0.6227, 0.7669], ["O", "4e", 0.0405, 0.6587, 0.5266], ["O", "4e", 0.3161, 0.7075, 0.9122], ["H", "4e", 0.0594, 0.1367, 0.0346], ["H", "4e", 0.055, 0.0523, 0.7066], ["H", "4e", 0.1397, 0.6461, 0.8232], ["H", "4e", 0.1582, 0.7062, 0.4894], ["H", "4e", 0.3986, 0.652, 0.9601], ["H", "4e", 0.4235, 0.7555, 0.8719], ["Cl", "4e", 0.2066, 0.6331, 0.1857], ["Cl", "4e", 0.2544, 0.0936, 0.4736], ["Cl", "4e", 0.2814, 0.1399, 0.1776], ["Cl", "4e", 0.4029, 0.1144, 0.865]], "relaxed_in": "r²SCAN+rVV10", "starting_structure": "a measured one from the Crystallography Open Database"}, "ground_state": {"method": "r²SCAN+rVV10", "program": "dft", "energy_above_hull_meV_per_atom": 0, "magnetic_order": "none"}, "notes_on_the_results": {"notes": ["Every transition is moved up by 0.90 eV, which makes the least direct gap 4.88 eV, as in HSE06. That is also its band gap, to within 0.02 eV.", "The transition across r²SCAN+rVV10's least direct gap, at Γ, is allowed: its Kane energy 2|p|²/m is 1.13 eV, as a mean over polarisations. That is summed over the 3 transitions within about 0.03 eV of the lowest.", "Some polarisation reaches 1 per μm at 4.88 eV, and at 5.02 eV all of them do, a spread of 0.15 eV. The first polarisation lies along b and the last at 37° from a, 90° apart.", "Up to 12 eV, the mean ε₂, smoothed by 0.1 eV, has peaks of 1.3 at 5.6 eV, 0.86 at 6.6 eV, 2.0 at 8.0 eV and 5.0 at 9.9 eV."]}, "run_times": {"this_property": ["HSE06 single point with band energies (56 atoms, 12 k-points, bands at 7 k-points): 37 s on 32 vCPUs (Intel Xeon).", "r²SCAN+rVV10 single point with independent-particle optics (56 atoms, 24 k-points, 12-point k-mesh for the optics, 302 bands, k·p interpolation between the k-points): 42 s on 16 vCPUs (AMD EPYC).", "r²SCAN+rVV10 single point with independent-particle optics (56 atoms, 24 k-points, 1 k-point for the optics, 97 empty bands): 18 s on 16 vCPUs (AMD EPYC).", "Together these used 36 vCPU-minutes."]}}